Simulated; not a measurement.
{"formula": "YVO3", "space_group": "P6_3cm", "property": "effective masses", "method": {"name": "r²SCAN+U without spin–orbit coupling or phonons, as the bare bands' conductivity masses, averaged over each edge's carriers at 300 K", "program": "The DFT code and BoltzTraP2 26.3.1"}, "notes": ["A carrier's mass is the harmonic mean over directions.", "The distance to the next band is the least at one k-point, among the states within 0.1 eV of the edge.", "The masses are averaged over magnetic domains.", "The moments are held in their order, which a real crystal may have lost at 300 K. Another order, even of nearly the same energy, can halve or double a heavy mass.", "Values are capped at 50 mₑ. A heavier mass is only rough, and the interpolation's noise can make it far too light.", "These masses can depend strongly on the U, and with the same U two codes differed by a quarter in one of our tests. Real carriers in such a crystal may hop as small polarons, which are left out.", "The remaining notes are on the crystal's structure and ground state.", "In our tests on oxides, the gap in r²SCAN with a U missed measured ones by 0.5 eV on average, and was about as often too wide as too narrow.", "r²SCAN+U can choose the wrong magnetic order, or give one to a crystal that really has none."], "caution": "Some of these results are doubtful; see the notes after them.", "structure": {"cell": {"a": 6.054, "c": 11.922}, "sites": [["Y", "2a", 0, 0, 0], ["Y", "4b", "1/3", "2/3", 0.0455], ["V", "6c", 0.3353, 0, 0.2768], ["O", "2a", 0, 0, 0.2927], ["O", "4b", "1/3", "2/3", 0.2497], ["O", "6c", 0.3048, 0, 0.1071], ["O", "6c", 0.3624, 0, 0.4343]], "relaxed_in": "r²SCAN+U (U = 1 eV on V)", "starting_structure": "a calculated one from the Alexandria database"}, "values": {"electron_mass_mₑ": 2.5, "electron_masses_by_direction_mₑ": {"in the ab plane": 1.6, "along c": "over 50"}, "electron_density_of_states_mass_mₑ": 4.0, "effective_density_of_conduction_states_at_300_K_per_cm3": 2e+20, "conduction_bottom_at": "Γ", "distance_to_the_next_conduction_band_of_its_spin_eV": 0.03, "hole_mass_mₑ": 11, "hole_masses_by_direction_mₑ": {"in the ab plane": 7.9, "along c": 45}, "hole_density_of_states_mass_mₑ": 11, "effective_density_of_valence_states_at_300_K_per_cm3": 9.2e+20, "valence_top_at": "M", "distance_to_the_next_valence_band_of_its_spin_eV": 0.01}, "ground_state": {"method": "r²SCAN+U", "program": "dft", "energy_above_hull_meV_per_atom": 112, "magnetic_order": "antiferromagnetic", "kind_of_order_is_decided_in_this_method": false}, "notes_on_the_results": {"notes": ["Electrons, whose edge lies at Γ: 1.65 mₑ in the ab plane and 12000 along c, with a harmonic mean of 2.47. Their density-of-states mass, with all bands and valleys, is 4.01 mₑ. At the edge's own wavevector, the next band of its spin lies 0.03 eV higher. Among the states within 0.1 eV of the edge, that vertical distance is no smaller.", "HSE06 puts the conduction bottom at A, so the electrons' masses may differ from these.", "The gap of these bands, 1.10 eV, is well under HSE06's, 2.31, but HSE06 can overstate the gaps of such compounds, so either may be the nearer.", "The remaining notes are on the crystal's structure and ground state.", "The crystal lies 112 meV per atom above another structure of this formula, a measured one (COD 1531189) in space group Pnma.", "The magnetic order is undecided, since the lowest states are too close to rank with confidence.", "The gap depends on the order: in r²SCAN+U and on the same k-points, another state, with a net moment of 0.7 μB per formula unit, has a gap that is 0.09 eV narrower.", "In its magnetic order, a distortion shifts atoms by up to 0.02 Å, which is averaged out in the structure that is given."], "on_the_method": {"known_error": "We have no test on magnets or on bands as narrow as its holes', whose masses depend strongly on the functional and the U, and whose real carriers often hop as small polarons."}}, "run_times": {"this_property": ["r²SCAN+U single point with band energies, 5 runs (30 atoms, 144 k-points, spin-polarised): from 1.9 min (bands at 74 k-points) to 4.8 min (bands at 269 k-points) on 16 vCPUs (AMD EPYC), summing to 18 min.", "BoltzTraP2, band interpolation and Boltzmann transport (30 atoms, 20 bands, 603 irreducible k-points): 11 s on 4 vCPUs (Intel Xeon).", "Together these used 4.8 vCPU-hours."]}}